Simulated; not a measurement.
{"formula": "CaPtSi3", "space_group": "I4mm", "property": "surface energy and work function", "of": {"face": "(1 0 1)", "terminations": ["Ca, with Si at 0.93 Å beneath it as cut", "Si, with Si at 0.55 Å and Pt at 1.49 Å beneath it as cut"]}, "method": {"name": "r²SCAN on a slab", "program": "dft", "known_error": "In our r²SCAN tests, work functions were 0.2 eV too low on average and up to 0.7 (37 faces of 16 crystals), and five elements' mean surface energies within 21% of measurement; compounds' are untested."}, "notes": ["The surface stress is rough: in our test on one face of a metal, it went from 0.8 to 1.9 N/m with the mesh and the thickness.", "The cut breaks 26.5 Ca–Si (3.14 to 3.31 Å), 8.8 Ca–Pt (3.30 Å), 4.4 Pt–Si (2.41 Å) and 4.4 Si–Si (2.53 Å) bonds per nm², for the two new faces together.", "The slab's two sides differ, so its energy and stress are their means, and any pair of numbers is in the order of the terminations.", "The slab is bare and stoichiometric. A learned potential (PET-OMat) chose its cut and starting positions, from which r²SCAN relaxed it, with its middle held. A reconstruction may have been missed, and no other thickness was tried.", "The values leave out spin–orbit coupling."], "structure": {"cell": {"a": 4.224, "c": 9.851}, "sites": [["Ca", "2a", 0, 0, 0], ["Pt", "2a", 0, 0, 0.358], ["Si", "2a", 0, 0, 0.5994], ["Si", "4b", 0, 0.5, 0.2407]], "relaxed_in": "r²SCAN", "starting_structure": "a calculated one from the Materials Project", "slab": {"atoms": 20, "thickness_A": 15.5, "surface_cell": {"a": 4.22, "b": 5.76, "gamma": 111.5}}}, "values": {"mean_surface_energy_J_per_m2": 1.1, "work_function_eV": [2.25, 4.73], "mean_tensile_surface_stress_averaged_over_directions_N_per_m": 1.0, "outer_atoms_move_out_from_slab_middle_A": [{"Ca": -0.3}, {"Si": -0.09}]}, "ground_state": {"method": "r²SCAN", "program": "dft", "energy_above_hull_meV_per_atom": 12, "magnetic_order": "none"}, "notes_on_the_results": {"notes": ["Another cut of this face gives 1.08 J/m², as the mean of its two sides."]}, "run_times": {"this_property": ["The learned potential PET-OMat, first guess at the structure, which DFT may not use (5 atoms): 11 s on 4 vCPUs (AMD EPYC).", "The learned potential PET-OMat, screening and relaxations of candidate slabs, 3 runs (at most 112 atoms): from 37 s (1 face) to 3.0 min (12 faces) on 16 vCPUs, summing to 4.3 min.", "r²SCAN relaxation in a fixed cell (30 atoms, 36 k-points, cell with vacuum, 5 steps): 3.4 min on 4 vCPUs (Intel Xeon Platinum 8259CL).", "r²SCAN relaxation in a fixed cell, 4 runs (cell with vacuum): from 9 s (15 atoms, 81 k-points, 5 steps) to 87 s (40 atoms, 35 k-points, 5 steps) on 16 vCPUs (AMD EPYC), summing to 2.6 min.", "r²SCAN single point, 6 runs: from 34 s (5 atoms, 2,873 k-points) to 3.1 min (10 atoms, 1,190 k-points) on 4 vCPUs, summing to 9.7 min.", "r²SCAN single point, 4 runs: from 21 s (20 atoms, 169 k-points, cell with vacuum) to 1.7 min (40 atoms, 70 k-points, cell with vacuum) on 16 vCPUs (AMD EPYC), summing to 3.1 min.", "Together these used 3.6 vCPU-hours.", "These runs were for 5 cuts of its faces together."]}}